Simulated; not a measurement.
{"formula": "Y8C3Te2", "space_group": "P-1", "property": "orbital make-up of the electronic states", "method": {"name": "r²SCAN, with Löwdin's projections of the states", "program": "our DFT code", "known_error": "In our tests on 61 crystals, our DFT code and VASP agreed within 0.05 eV on a centre and 1 point on a share nine times in ten, but another choice of orbitals often changes a share by 10 to 60% of itself, and typically moves a centre by 0.1 eV, or by 0.3 for an early metal's d and 0.7 for a metal's p."}, "notes": ["Our DFT code projects the states on free atoms' orbitals, made orthogonal by Löwdin's method, and our own script averages over energy, so counts and shares are approximate.", "A shell's centre is the mean energy of the middle 80% of its filled states, over all its element's atoms, and its marks are the means around their 10% and 90% points. Its count includes its share of the bonds, so a formally empty shell has one too.", "Energies are from the Fermi level, and states are counted down to −17 eV. A shell may have gaps between its marks, so its centre is a mean and needn't be a level. Weight in a distant band can pull a mark far out, and the centre too.", "Densities of states are of both spins, and are converged to about 5%, except beside narrow peaks and in dips. Those at the Fermi level are averaged over about 0.1 eV, so beside a steep edge they take in its tail.", "The rest of the states lies in shells that aren't named, such as most elements' outer s, or in no orbital, as between the atoms. Most metals' empty p shells aren't projected on, so their neighbours' counts and shares take in part of that weight.", "The d shell of Y is wide enough to take in part of the neighbours' states, so its weight in the filled states and at the Fermi level can be too high.", "These states are calculated without spin–orbit coupling, which would split Te 5p."], "caution": "The crystal's structure or ground state is in some doubt; see the notes after the results.", "structure": {"cell": {"a": 6.535, "b": 7.295, "c": 7.373, "alpha": 104.38, "beta": 91.88, "gamma": 99.54}, "sites": [["Y", "2i", 0.1247, 0.8244, 0.6987], ["Y", "2i", 0.1517, 0.806, 0.1814], ["Y", "2i", 0.3673, 0.1914, 0.0464], ["Y", "2i", 0.4078, 0.1977, 0.5385], ["C", "1a", 0, 0, 0], ["C", "2i", 0.4831, 0.0072, 0.7541], ["Te", "2i", 0.2397, 0.4951, 0.8344]], "relaxed_in": "r²SCAN", "starting_structure": "a calculated one from the Alexandria database"}, "values": {"filled_shells": {"Y 4d": {"electrons_per_atom": 2.0, "centre_eV": null, "lower_mark_eV": null, "upper_mark_eV": -0.4}, "C 2p": {"electrons_per_atom": 3.4, "centre_eV": -2.3, "lower_mark_eV": -3.2, "upper_mark_eV": -1.7}, "Te 5s": {"electrons_per_atom": 1.6, "centre_eV": -12.47, "lower_mark_eV": -12.7, "upper_mark_eV": -11.8}, "Te 5p": {"electrons_per_atom": 4.5, "centre_eV": -4.16, "lower_mark_eV": null, "upper_mark_eV": -2.7}}, "states_at_the_fermi_level_per_eV_per_atom": 0.52, "mean_states_per_eV_per_atom_in_ranges_from_the_fermi_level": {"−1.5 to 0 eV": 0.4, "−0.3 to 0 eV": 0.34, "0 to 0.3 eV": 0.63, "0 to 1.5 eV": 0.64}, "shares_at_the_fermi_level_percent": {"Y 4d": 81, "C 2p": 4, "Te 5p": 2, "the rest": 13}, "states_at_the_fermi_level_per_eV_per_atom_of_its_element": {"Y 4d": 0.69, "C 2p": 0.082, "Te 5s": 0.007, "Te 5p": 0.061}}, "ground_state": {"method": "r²SCAN", "program": "our DFT code", "energy_above_hull_meV_per_atom": 69, "magnetic_order": "antiferromagnetic", "kind_of_order_is_decided_in_this_method": false}, "notes_on_the_results": {"notes": ["Part of Y 4d lies far down, among the s bands, which pull its lower mark down to −7.4 eV, and can pull its centre too, which comes out at −2.25 eV, so neither is given as a value.", "Part of Te 5p lies far down, among the s bands, which pull its lower mark down to −4.9 eV, so that isn't given as a value.", "Within 1.5 eV of the Fermi level the density of states, per eV and atom and averaged over about 0.1 eV, is highest (0.78) at +0.45 eV. Within 1.5 eV of the Fermi level it is lowest (0.17) at the lower end of that range.", "The remaining notes are on the crystal's structure and ground state.", "The crystal's relaxation began in space group C2/m with 13 atoms in the primitive cell, and didn't keep that symmetry.", "DFT often gives a metal weak moments that the real one lacks, so this one's may not be real."]}, "run_times": {"this_property": ["Our DFT code, r²SCAN single point with density of states (26 atoms, 90 k-points, 500-point k-mesh for the density of states, spin-polarised): 4.3 min on 16 vCPUs (Intel Xeon)."]}}